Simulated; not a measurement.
{"formula": "La6PdSb2", "space_group": "P-62m", "property": "relaxed structure and formation energy", "method": {"name": "r²SCAN+rVV10", "program": "dft", "known_error": "On compounds with a large volume per atom in our tests, it missed measured formation enthalpies by 0.06 eV per atom and volumes by 1.7% on average. Its competing phases and elements may have used any of our builds. Put on one zero, their energies agreed within 0.13 meV per atom in nine of ten, but about one magnetic run in fifty ended in another state."}, "notes": ["A learned potential took the relaxation's first steps, and DFT finished it. No distortion of lower symmetry was looked for, except any that an order of spins or orbitals brings, so the crystal may be unstable against one.", "The values with spin–orbit coupling rest on a further run, with no atom moved and the spins started along c. All the others leave it out.", "The hull is built from a list of measured and predicted phases of these elements, in the same method. Most of those were relaxed by a learned potential and then loosely by DFT, which in a few left the potential's cell as it was.", "In our tests the cohesive energies of 22 transition metals missed by 0.4 eV per atom on average, and a compound carries its elements' errors in proportion.", "The states at the Fermi level are averaged over about 0.1 eV.", "A label such as La1 counts that element's sites, in the structure's order.", "The formation energy is relative to double hcp La, fcc Pd (ferromagnetic in r²SCAN+rVV10, unlike the real metal; the moments lower that metal by about 10 meV per Pd atom) and rhombohedral Sb.", "Our list of phases has no other structure of this formula, so none was compared.", "r²SCAN+rVV10 can give a metal moments that are too large, or that the real one lacks, and can choose the wrong order."], "caution": "Some of these results are doubtful; see the notes after them.", "structure": {"cell": {"a": 8.769, "c": 4.238}, "sites": [["La", "3f", 0.4147, 0, 0], ["La", "3g", 0.7544, 0, 0.5], ["Pd", "1a", 0, 0, 0], ["Sb", "2d", "1/3", "2/3", 0.5]], "relaxed_in": "r²SCAN+rVV10", "before_relaxation": {"source": "a calculated one from the Alexandria database", "space_group": "P-62m", "cell": {"a": 8.805, "c": 4.203}, "sites": [["La", "3f", 0.4152, 0, 0], ["La", "3g", 0.7505, 0, 0.5], ["Pd", "1a", 0, 0, 0], ["Sb", "2d", "1/3", "2/3", 0.5]]}}, "values": {"formation_energy_eV_per_atom": -0.88, "energy_above_hull_meV_per_atom": 36, "cohesive_energy_eV_per_atom": 4.82, "band_gap_eV": 0.0, "states_at_fermi_level_per_eV_per_atom": 0.76, "unenhanced_sommerfeld_coefficient_mJ_per_K2_per_mol_of_atoms": 1.79, "density_g_per_cm3": 6.96, "volume_Å3_per_atom": 31.36, "magnetic_order": "ferrimagnetic", "kind_of_order_is_decided_in_this_method": true, "net_moment_μB_per_formula_unit": 0.85, "formation_energy_with_spin_orbit_eV_per_atom": -0.882, "band_gap_with_spin_orbit_eV": 0.0, "states_at_fermi_level_with_spin_orbit_per_eV_per_atom": 0.77, "dimensions_of_bonding": 3, "is_polar": false, "nearest_neighbours_Å": {"La–Pd": 3.02, "La–Sb": 3.37}, "neighbours": {"La1": "4 Sb at 3.38 Å, 1 Pd at 3.64 Å and 6 La (2 at 3.65 and 4 at 3.81 Å)", "La2": "2 Pd at 3.02 Å (89° apart), 2 Sb at 3.37 Å and 8 La (2 at 3.65, 2 at 3.73 and 4 at 3.81 Å)", "Pd": "9 La (6 at 3.02 and 3 at 3.64 Å)", "Sb": "9 La (3 at 3.37 and 6 at 3.38 Å)"}, "lowest_mixture_of_other_formulas": [{"formula": "La2Sb", "space_group": "I4/mmm", "share_of_atoms": 0.667, "formation_energy_eV_per_atom": -1.091, "structure_is_from": "the Materials Project"}, {"formula": "La7Pd3", "space_group": "P6_3mc", "share_of_atoms": 0.278, "formation_energy_eV_per_atom": -0.515, "structure_is_from": "the Materials Project"}, {"formula": "LaPd", "space_group": "Cmcm", "share_of_atoms": 0.056, "formation_energy_eV_per_atom": -0.822, "structure_is_from": "the Materials Project"}], "energy_above_that_mixture_meV_per_atom": 36}, "notes_on_the_results": {"notes": ["The relaxed crystal is itself among the listed phases, one from Alexandria.", "In its magnetic order, a distortion shifts atoms by up to 0.02 Å, which is averaged out in the structure that is given."]}, "run_times": {"relaxation_and_ground_state": ["The learned potential PET-MAD, first guess at the structure, which DFT may not use (9 atoms): 16 s on 4 vCPUs (AMD EPYC).", "r²SCAN+rVV10 single point, 3 runs (9 atoms): from 15 s (128 k-points, light settings) to 74 s (128 k-points, spin-polarised, light settings) on 4 vCPUs (AMD EPYC), summing to 2.3 min.", "r²SCAN+rVV10 single point, 8 runs (spin-polarised): from 24 s (9 atoms, 128 k-points, light settings) to 89 s (18 atoms, 216 k-points) on 16 vCPUs (AMD EPYC), summing to 7.7 min.", "r²SCAN+rVV10 relaxation, 5 runs (spin-polarised): from 52 s (9 atoms, 144 k-points, 5 steps) to 3.0 min (18 atoms, 72 k-points, 5 steps) on 16 vCPUs (AMD EPYC), summing to 7.3 min.", "r²SCAN+rVV10 single point with band energies (9 atoms, 432 k-points, bands at 160 k-points, spin-polarised): 1.7 min on 16 vCPUs (AMD EPYC).", "r²SCAN+rVV10 single point with density of states (9 atoms, 64 k-points, 512-point k-mesh for the density of states, spin-polarised): 37 s on 16 vCPUs (AMD EPYC).", "r²SCAN+rVV10+SOC single point with density of states (9 atoms, 64 k-points, 512-point k-mesh for the density of states): 2.7 min on 16 vCPUs (AMD EPYC).", "Together these used 5.5 vCPU-hours."]}}